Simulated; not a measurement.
{"formula": "Na2CeSnBr8", "space_group": "P2/m", "property": "relaxed structure and formation energy", "method": {"name": "r²SCAN+rVV10", "program": "dft", "known_error": "On compounds with a large volume per atom in our tests, it missed measured formation enthalpies by 0.06 eV per atom and volumes by 1.7% on average. Its competing phases and elements may have used any of our builds. Put on one zero, their energies agreed within 0.13 meV per atom in nine of ten, but about one magnetic run in fifty ended in another state."}, "notes": ["A learned potential took the relaxation's first steps, and DFT finished it. No distortion of lower symmetry was looked for, except any that an order of spins or orbitals brings, so the crystal may be unstable against one.", "The values with spin–orbit coupling rest on a further run, with no atom moved and the spins started along c. All the others leave it out.", "The hull is built from a list of measured and predicted phases of these elements, in the same method. Most of those were relaxed by a learned potential and then loosely by DFT, which in a few left the potential's cell as it was.", "The states at the Fermi level are averaged over about 0.1 eV.", "A label such as Br1 counts that element's sites, in the structure's order.", "The formation energy is relative to bcc Na, fcc Ce, grey Sn and solid Br₂.", "Our list of phases has no other structure of this formula, so none was compared.", "r²SCAN leaves the 4f electron of trivalent Ce at the Fermi level, which can make an insulator a metal. A partly filled 4f shell has several states in r²SCAN, and a calculation can end in one that is up to 0.1 eV per atom above the lowest.", "Without a U, r²SCAN+rVV10 can turn an insulating oxide or halide with moments into a metal.", "r²SCAN+rVV10 can give a metal moments that are too large, or that the real one lacks, and can choose the wrong order.", "The moment on Ce is the spin alone, without the orbital moment, which opposes the spin and is usually larger."], "caution": "Some of these results are doubtful; see the notes after them.", "values": {"formation_energy_eV_per_atom": -1.51, "energy_above_hull_meV_per_atom": 82, "cohesive_energy_eV_per_atom": 3.34, "band_gap_eV": 0.0, "states_at_fermi_level_per_eV_per_atom": 0.71, "unenhanced_sommerfeld_coefficient_mJ_per_K2_per_mol_of_atoms": 1.67, "density_g_per_cm3": 4.05, "volume_Å3_per_atom": 32.26, "magnetic_order": "ferromagnetic", "kind_of_order_is_decided_in_this_method": false, "net_moment_μB_per_formula_unit": 0.79, "formation_energy_with_spin_orbit_eV_per_atom": -1.502, "band_gap_with_spin_orbit_eV": 0.0, "states_at_fermi_level_with_spin_orbit_per_eV_per_atom": 0.31, "dimensions_of_bonding": 3, "is_polar": false, "nearest_neighbours_Å": {"Sn–Br": 2.76, "Ce–Br": 2.81, "Na–Br": 2.87}, "neighbours": {"Na": "6 Br (2 at 2.87, 2 at 2.88 and 2 at 3.00 Å) [NaBr₆ octahedron, angles 81 to 98°]", "Ce": "6 Br (2 at 2.81 and 4 at 2.90 Å) [CeBr₆ octahedron, angles 82 to 98°]", "Sn": "6 Br (2 at 2.76 and 4 at 2.88 Å) [SnBr₆ octahedron, angles 83 to 97°]", "Br1": "1 Ce at 2.81 Å and 2 Na at 2.88 Å", "Br2": "1 Sn at 2.76 Å and 2 Na at 2.87 Å", "Br3": "1 Sn at 2.88 Å, 1 Ce at 2.90 Å and 1 Na at 3.00 Å"}, "lowest_mixture_of_other_formulas": [{"formula": "Na2SnBr6", "space_group": "P2_1/c", "share_of_atoms": 0.375, "formation_energy_eV_per_atom": -1.226, "structure_is_by_analogy": true}, {"formula": "CeBr3", "space_group": "P6_3/m", "share_of_atoms": 0.333, "formation_energy_eV_per_atom": -2.185, "structure_is_from": "the Materials Project"}, {"formula": "NaBr", "space_group": "Fm-3m", "share_of_atoms": 0.167, "formation_energy_eV_per_atom": -1.8, "structure_is_from": "the Materials Project"}, {"formula": "SnBr2", "space_group": "Pnma", "share_of_atoms": 0.125, "formation_energy_eV_per_atom": -0.832, "structure_is_from": "the Materials Project"}], "energy_above_that_mixture_meV_per_atom": 82}, "structure": {"cell": {"a": 6.502, "b": 8.694, "c": 6.857, "beta": 92.78}, "sites": [["Na", "2i", 0, 0.2515, 0], ["Ce", "1g", 0.5, 0, 0.5], ["Sn", "1h", 0.5, 0.5, 0.5], ["Br", "2m", 0.245, 0, 0.1566], ["Br", "2n", 0.2386, 0.5, 0.1702], ["Br", "4o", 0.2635, 0.2516, 0.6537]], "relaxed_in": "r²SCAN+rVV10", "before_relaxation": {"source": "a calculated one from the Alexandria database", "space_group": "P2/m", "cell": {"a": 6.796, "b": 8.894, "c": 7.091, "beta": 93.97}, "sites": [["Na", "2i", 0, 0.256, 0], ["Ce", "1g", 0.5, 0, 0.5], ["Sn", "1h", 0.5, 0.5, 0.5], ["Br", "2m", 0.2359, 0, 0.1773], ["Br", "2n", 0.2257, 0.5, 0.1751], ["Br", "4o", 0.2833, 0.2368, 0.657]]}}, "notes_on_the_results": {"notes": ["Through its 6 Br, Na shares edges with 2 Na, and corners with 4 Ce and 4 Sn. Through its 6 Br, Ce shares edges with 2 Sn, and corners with 8 Na. Through its 6 Br, Sn shares edges with 2 Ce, and corners with 8 Na.", "The magnetic order is undecided, since the lowest states are too close to rank with confidence.", "Its Fermi level lies about 0.3 eV below a gap of about 0.6 eV, with 1 hole between them for every 12 atoms.", "Spin–orbit coupling's change in the states at the Fermi level is so large that it may come from a sharp peak in the density of states, and is then unreliable."]}, "run_times": {"relaxation_and_ground_state": ["The learned potential PET-MAD, first guess at the structure, which DFT may not use (12 atoms): 14 s on 4 vCPUs (Intel Xeon).", "r²SCAN+rVV10 single point, 2 runs (12 atoms): 17 s (60 k-points, light settings) and 22 s (24 k-points, spin-polarised) on 4 vCPUs (Intel Xeon).", "r²SCAN+rVV10 relaxation, 2 runs (spin-polarised): 5.8 min (12 atoms, 96 k-points, 8 steps) and 16 min (24 atoms, 120 k-points, 5 steps) on 16 vCPUs (Intel Xeon).", "r²SCAN+rVV10 single point, 17 runs (spin-polarised): from 42 s (12 atoms, 72 k-points, light settings) to 15 min (12 atoms, 240 k-points) on 16 vCPUs (Intel Xeon), summing to 53 min.", "r²SCAN+rVV10 single point (24 atoms, 120 k-points, spin-polarised): 12 min on 32 vCPUs (Intel Xeon).", "r²SCAN+rVV10 single point with band energies, 3 runs (12 atoms, 240 k-points, spin-polarised): from 9.7 min (bands at 25 k-points) to 14 min (bands at 46 k-points) on 16 vCPUs (Intel Xeon), summing to 36 min.", "r²SCAN+rVV10 single point with density of states (12 atoms, 60 k-points, 480-point k-mesh for the density of states, spin-polarised): 88 s on 16 vCPUs (Intel Xeon).", "r²SCAN+rVV10+SOC single point with density of states, with its SCF unconverged (12 atoms, 60 k-points, 480-point k-mesh for the density of states): 11 min on 16 vCPUs (Intel Xeon).", "r²SCAN+rVV10+SOC single point with density of states (12 atoms, 60 k-points, 480-point k-mesh for the density of states): 11 min on 32 vCPUs (Intel Xeon).", "Together these used 45 vCPU-hours."]}}